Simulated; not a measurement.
{"material": "amorphous HfAl₂O₅", "defect": "Ir in place of Al", "method": "These results are calculated by density functional theory, in the hybrid HSE06 unless a key names another functional. The film is modelled by 6 periodic cells, with no surface, which were chosen from 8 for a low energy and a wide gap. First the learned potential PET-MAD-S 1.6 quenched them from the melt at about 70 K/ps, with springs to keep hot anions from pairing. r²SCAN then aged each by keeping whichever of over 100 local disturbances lowered it, and r²SCAN+rVV10 relaxed it to zero stress. Plain r²SCAN then relaxed its atoms once more. Each site is a random Al atom of a cell. The film only relaxes about the defect, and isn't melted or annealed with it, so an impurity that was there during growth may be bonded otherwise. Our plane-wave PAW DFT code relaxed each charge at fixed volume and spin, first in r²SCAN (500 eV) from distorted starts and from the neighbouring charges' structures, and then in HSE06 (450 eV) from the best of those, at the k-point (¼, ¼, ¼), with Γ too for the band edges. Spin–orbit coupling and zero-point motion are left out. Charged cells have Kumagai and Oba's correction, and vertical levels that of Gake et al., both in our own code, with the film's dielectric constants from perturbation theory in r²SCAN, at Γ in one to three of its cells.", "known_error": "In our tests, mostly on vacancies, H and main-group guests in oxides and nitrides, a site's thermodynamic level in HSE06 moved by 0.05 eV in VASP at the same structures (root mean square), by 0.2 in a cell four times as large, and by 0.2 with 60% more starts, which moved a mean of six sites by 0.1. Most hardly moved, and a few by 1 eV or more. Those starts moved HSE06's vertical levels by 0.4 eV, and formation energies in both HSE06 and r²SCAN by 0.2, apart from two sites in Si₃N₄. Where we compared them, HSE06's gaps of such cells lay from about 1.5 eV under measured ones (SiO₂ and AlN) to about 1 over (Nb₂O₅), so whether a level near an edge is in a real film's gap isn't settled.", "check_against_measurements": "In HSE06, eleven vertical levels in amorphous oxides were 0.9 eV from measured absorption, photoemission and detrapping energies (root mean square), which misses our bar of 0.6, though an absorption also has the attraction that these leave out. The error in a change was 1.2 eV, against 2.1 for predicting none. HSE06's thermodynamic levels in two silicate glasses failed against redox potentials in melts: under 80% of pairs were in order, and changes were worse than predicting none. A melt compensates each charge and these cells don't, and the errors follow the defect's charge, by about 1 eV for each unit.", "definitions": "A level is the Fermi level at which two relaxed charges are equal in energy, whatever barrier lies between them. A vertical level keeps the atoms of its first charge, and has no attraction between electron and hole. Each method's edges are its own highest filled and lowest empty levels of the same cell with nothing added. They can be tail states, and they and the film's own traps can lie on the miscoordinated atoms that a fast quench leaves. U is the level at which a charge gains an electron less that at which it loses one. It is given only at sites where every carrier is on or beside the defect, and the spin on the Ir changes in both steps with no bond between anions made or broken, so its mean needn't be the difference of the mean levels. A carrier counts as spread if under about half of it lies in a sphere of 15 atoms' volume. So small a cell can't hold a shallow, hydrogen-like state. A state with no unpaired electron is spin-restricted. Each method has its own state of each charge, which is the lowest that it found, except that one with a spread carrier has to be 0.7 eV lower to count, and one with a carrier trapped elsewhere 0.5 eV. Charges that weren't tried can be lower, as the film itself can trap further carriers. A bond is any contact within 0.45 Å of the covalent radii's sum that no third atom bridges at over 80°. Formation energies have the Fermi level at the method's own valence edge, and exchange atoms with fcc Ir and fcc Al. They leave out what the glass itself gained, where undoing the defect shows a gain. If the Ir held all the change, its formal valence would be the charge plus 3. An atom's spin or share is that in its Voronoi cell.", "charges_tried": ["+2", "+1", "0", "−1", "−2"], "site": "3 of 6", "place_angstrom": [1.59, 0.49, 8.94], "bonds_of_the_Al_that_was_there_in_r2scan": "O at 1.77, O at 1.78, O at 1.82, O at 1.89, O at 1.93 Å", "the_host_cells_atoms_by_number_of_bonds_in_r2scan": {"Al": {"4": 9, "5": 15, "6": 4}, "Hf": {"6": 4, "7": 8, "8": 2}, "O": {"2": 1, "3": 47, "4": 22}}, "structure_before_relaxing_made_from_the_r2scan_host": {"lattice_angstrom": [[10.481, 0.263, -0.038], [0.264, 10.59, -0.136], [-0.039, -0.135, 10.837]], "positions_angstrom": {"Al1": [2.54, 3.18, 4.39], "Al2": [7.61, 3.88, 3.61], "Al3": [4.09, 4.8, 6.17], "Al4": [2.14, 8.14, 10.09], "Al5": [4.67, 5.15, 3.28], "Al6": [9.76, 1.92, 10.57], "Al7": [3.72, 10.26, 3.5], "Al8": [9.7, 6.68, 6.04], "Al9": [6.31, 9.16, 2.06], "Al10": [3.95, 3.42, 10.56], "Al11": [9.69, 4.06, 1.84], "Al12": [10.24, 7.91, 8.89], "Al13": [7.59, 6.3, 1.47], "Al14": [4.96, 1.39, 8.42], "Al15": [0.6, 8.87, 3.81], "Al16": [2.54, 2.82, 7.79], "Al17": [7.03, 5.8, 5.54], "Al18": [2.71, 5.88, 8.88], "Al19": [3.35, 7.82, 2.44], "Al20": [9.65, 8.5, 0.91], "Al21": [8.26, 8.24, 3.76], "Al22": [1.1, 8.61, 6.72], "Al23": [0.82, 0.79, 4.53], "Al24": [1.73, 5.48, 1.15], "Al25": [1.81, 6.0, 4.28], "Al26": [3.59, 10.35, 6.35], "Al27": [10.05, 3.88, 5.13], "Hf28": [7.59, 8.49, 7.12], "Hf29": [4.67, 6.72, 10.85], "Hf30": [1.92, 1.95, 1.38], "Hf31": [9.55, 1.03, 7.12], "Hf32": [7.17, 3.52, 10.49], "Hf33": [4.58, 7.74, 7.24], "Hf34": [7.5, 0.05, 9.79], "Hf35": [8.48, 0.85, 2.29], "Hf36": [7.74, 6.49, 9.3], "Hf37": [5.11, 1.92, 2.23], "Hf38": [4.42, 10.18, 0.06], "Hf39": [10.28, 4.29, 8.42], "Hf40": [7.05, 3.12, 7.06], "Hf41": [6.4, 0.3, 5.38], "O42": [5.92, 7.19, 5.9], "O43": [7.96, 4.56, 1.71], "O44": [9.86, 8.2, 7.03], "O45": [2.31, 8.97, 3.36], "O46": [3.54, 5.99, 7.27], "O47": [9.78, 6.16, 9.02], "O48": [5.51, 3.45, 0.78], "O49": [1.46, 7.47, 8.39], "O50": [1.8, 4.37, 8.51], "O51": [10.19, 2.38, 1.48], "O52": [0.83, 7.2, 5.14], "O53": [5.82, 8.59, 0.39], "O54": [3.98, 3.45, 3.28], "O55": [5.61, 10.54, 9.31], "O56": [8.08, 6.46, 7.06], "O57": [5.83, 0.27, 1.38], "O58": [9.23, 0.88, 9.25], "O59": [10.29, 5.06, 6.48], "O60": [0.83, 10.07, 7.77], "O61": [8.57, 6.69, 4.64], "O62": [2.51, 3.87, 0.84], "O63": [0.13, 5.12, 1.5], "O64": [9.0, 2.91, 7.6], "O65": [8.76, 10.03, 0.68], "O66": [7.3, 4.57, 8.74], "O67": [1.02, 1.2, 10.51], "O68": [7.99, 1.82, 0.42], "O69": [9.35, 3.62, 10.21], "O70": [10.23, 0.31, 3.19], "O71": [5.78, 4.56, 6.37], "O72": [2.15, 6.3, 10.61], "O73": [7.14, 7.6, 2.54], "O74": [0.38, 8.28, 10.57], "O75": [5.58, 1.7, 6.75], "O76": [7.02, 2.29, 3.01], "O77": [7.91, 10.47, 7.52], "O78": [7.94, 1.5, 5.73], "O79": [4.77, 8.89, 3.0], "O80": [2.9, 8.75, 6.54], "O81": [3.98, 2.82, 8.86], "O82": [4.47, 6.33, 1.99], "O83": [0.94, 2.09, 8.15], "O84": [2.09, 6.49, 2.61], "O85": [7.81, 9.14, 5.25], "O86": [3.59, 5.64, 4.64], "O87": [0.47, 9.8, 5.34], "O88": [3.74, 1.65, 11.16], "O89": [6.23, 7.64, 8.49], "O90": [0.09, 1.95, 5.62], "O91": [8.02, 4.15, 5.43], "O92": [2.73, 9.84, 9.73], "O93": [4.16, 5.06, 9.86], "O94": [9.83, 8.37, 2.75], "O95": [8.5, 8.55, 9.11], "O96": [3.12, 0.86, 7.83], "O97": [5.28, 9.72, 6.41], "O98": [4.96, 0.77, 4.01], "O99": [6.61, 2.11, 9.07], "O100": [3.21, 0.46, 2.07], "O101": [6.57, 5.88, 0.04], "O102": [3.09, 3.32, 6.12], "O103": [1.64, 2.03, 3.42], "O104": [3.3, 8.44, 0.77], "O105": [1.22, 4.37, 4.44], "O106": [2.6, 0.41, 5.05], "O107": [7.59, 10.04, 3.11], "O108": [8.67, 7.14, 0.4], "O109": [3.78, 7.56, 9.22], "O110": [6.33, 5.11, 3.8], "O111": [9.38, 3.67, 3.52], "Ir112": [1.59, 0.49, 8.94]}}, "gap_in_hse06_ev": 5.73, "gap_in_r2scan_ev": 4.53, "levels": [{"charges": "+2/+1", "above_valence_edge_in_hse06_ev": 1.31, "below_conduction_edge_in_hse06_ev": 4.42, "above_valence_edge_in_r2scan_ev": 0.79}, {"charges": "+1/0", "above_valence_edge_in_hse06_ev": 2.35, "below_conduction_edge_in_hse06_ev": 3.38, "above_valence_edge_in_r2scan_ev": 1.68}, {"charges": "0/−1", "above_valence_edge_in_hse06_ev": 4.33, "below_conduction_edge_in_hse06_ev": 1.4, "above_valence_edge_in_r2scan_ev": 3.39}, {"charges": "−1/−2", "above_valence_edge_in_hse06_ev": 3.78, "below_conduction_edge_in_hse06_ev": 1.95, "above_valence_edge_in_r2scan_ev": 2.88}, {"charges": "0/−2", "above_valence_edge_in_hse06_ev": 4.05, "below_conduction_edge_in_hse06_ev": 1.68, "above_valence_edge_in_r2scan_ev": 3.13}], "vertical_levels": [{"from_charge": "+2", "to_charge": "+1", "above_valence_edge_in_hse06_ev": 2.42, "below_conduction_edge_in_hse06_ev": 3.32}, {"from_charge": "+1", "to_charge": "+2", "above_valence_edge_in_hse06_ev": 0.29, "below_conduction_edge_in_hse06_ev": 5.44}, {"from_charge": "+1", "to_charge": "0", "above_valence_edge_in_hse06_ev": 3.38, "below_conduction_edge_in_hse06_ev": 2.35}, {"from_charge": "0", "to_charge": "+1", "above_valence_edge_in_hse06_ev": 1.32, "below_conduction_edge_in_hse06_ev": 4.41}, {"from_charge": "−1", "to_charge": "0", "above_valence_edge_in_hse06_ev": 1.88, "below_conduction_edge_in_hse06_ev": 3.85}, {"from_charge": "−1", "to_charge": "−2", "above_valence_edge_in_hse06_ev": 5.58, "below_conduction_edge_in_hse06_ev": 0.15}, {"from_charge": "−2", "to_charge": "−1", "above_valence_edge_in_hse06_ev": 2.39, "below_conduction_edge_in_hse06_ev": 3.34}], "u_by_charge_in_hse06_ev": {"+1": 1.04, "0": 1.98, "−1": -0.55}, "states_in_hse06": [{"charge": "+2", "unpaired_electrons": 2, "carriers": "on or beside the defect", "lowest_of_the_charges_tried_at_fermi_levels": "below 1.31 eV", "formation_energy_in_r2scan_ev": 5.56, "correction_included_in_hse06_ev": 0.91, "bonds_of_the_added_Ir": "O at 1.86, O at 1.89, O at 1.91, O at 1.95, O at 2.00, O at 2.05 Å", "atoms_with_most_spin": [{"atom": "Ir112", "spin": 1.15}, {"atom": "O60", "spin": 0.29, "from_the_added_atom_angstrom": 1.9, "bonds": "Ir at 1.89, Al at 1.96, Hf at 2.23 Å"}, {"atom": "O92", "spin": 0.15, "from_the_added_atom_angstrom": 1.9, "bonds": "Al at 1.82, Ir at 1.86, Hf at 2.09 Å"}, {"atom": "O67", "spin": 0.11, "from_the_added_atom_angstrom": 1.9, "bonds": "Al at 1.81, Ir at 1.91, Hf at 2.09 Å"}], "unpaired_electrons_tried_in_either_method": [0, 2, 4], "starts": {"HSE06": 1, "r²SCAN": 17}, "largest_force_ev_per_angstrom": 0.02, "relaxed_positions_of_atoms_that_moved_over_0.15_angstrom": {"Al6": [9.58, 1.86, 10.55], "Al10": [3.79, 3.32, 10.42], "Hf30": [1.76, 1.92, 1.36], "Hf37": [5.23, 1.95, 2.4], "O48": [5.29, 3.09, 0.61], "O60": [0.95, 10.18, 7.82], "O67": [0.7, 0.75, 10.68], "O81": [4.08, 2.89, 8.68], "O83": [1.02, 2.18, 8.27], "O88": [3.04, 1.47, 10.47], "O92": [2.8, 9.63, 9.67], "O100": [3.31, 0.65, 1.94], "Ir112": [1.78, 0.59, 9.12]}}, {"charge": "+1", "unpaired_electrons": 1, "carriers": "on or beside the defect", "lowest_of_the_charges_tried_at_fermi_levels": "above 1.31 eV and below 2.35 eV", "formation_energy_in_r2scan_ev": 6.35, "correction_included_in_hse06_ev": 0.32, "bonds_of_the_added_Ir": "O at 1.86, O at 1.92, O at 2.00, O at 2.02, O at 2.03, O at 2.09 Å", "atoms_with_most_spin": [{"atom": "Ir112", "spin": 0.67}, {"atom": "O92", "spin": 0.14, "from_the_added_atom_angstrom": 1.9, "bonds": "Al at 1.82, Ir at 1.86, Hf at 2.07 Å"}], "unpaired_electrons_tried_in_either_method": [1, 3, 5], "starts": {"HSE06": 1, "r²SCAN": 13}, "largest_force_ev_per_angstrom": 0.017, "relaxed_positions_of_atoms_that_moved_over_0.15_angstrom": {"Al6": [9.54, 1.84, 10.52], "Al10": [3.78, 3.3, 10.47], "Hf30": [1.73, 1.91, 1.36], "Hf31": [9.74, 1.19, 7.09], "Hf34": [7.39, -0.05, 9.71], "Hf37": [5.25, 1.94, 2.47], "Hf41": [6.41, 0.26, 5.55], "O48": [5.29, 3.1, 0.67], "O55": [5.5, 10.62, 9.39], "O58": [9.06, 0.87, 9.09], "O60": [0.93, 10.18, 7.75], "O67": [0.65, 0.79, 10.68], "O77": [7.42, 10.29, 7.57], "O78": [8.01, 1.42, 5.96], "O88": [3.06, 1.48, 10.59], "O92": [2.81, 9.66, 9.71], "O96": [3.17, 0.88, 7.68], "O100": [3.3, 0.65, 2.01], "O111": [9.44, 3.87, 3.47], "Ir112": [1.81, 0.63, 9.16]}}, {"charge": "0", "unpaired_electrons": 0, "carriers": "on or beside the defect", "lowest_of_the_charges_tried_at_fermi_levels": "above 2.35 eV and below 4.05 eV", "formation_energy_in_r2scan_ev": 8.03, "bonds_of_the_added_Ir": "O at 1.92, O at 1.98, O at 2.01, O at 2.06, O at 2.07, O at 2.12 Å", "other_minima": [{"uncorrected_energy_over_this_in_hse06_ev": 0.19, "unpaired_electrons": 0}], "unpaired_electrons_tried_in_either_method": [0, 2, 4], "starts": {"HSE06": 2, "r²SCAN": 14}, "largest_force_ev_per_angstrom": 0.016, "relaxed_positions_of_atoms_that_moved_over_0.15_angstrom": {"Al6": [9.56, 1.83, 10.53], "Al10": [3.78, 3.3, 10.49], "Al18": [2.83, 5.79, 8.94], "Hf30": [1.73, 1.88, 1.35], "Hf31": [9.76, 1.24, 7.11], "Hf34": [7.39, -0.03, 9.71], "Hf37": [5.25, 1.93, 2.47], "Hf41": [6.4, 0.27, 5.57], "O48": [5.31, 3.12, 0.69], "O55": [5.5, 10.63, 9.39], "O58": [9.06, 0.88, 9.09], "O60": [0.95, 10.25, 7.71], "O64": [9.04, 3.07, 7.59], "O67": [0.64, 0.75, 10.76], "O76": [7.14, 2.3, 3.11], "O77": [7.4, 10.28, 7.58], "O78": [8.0, 1.43, 5.98], "O81": [4.07, 2.9, 8.75], "O83": [0.9, 2.2, 8.05], "O88": [3.1, 1.51, 10.63], "O92": [2.77, 9.7, 9.84], "O93": [4.14, 4.98, 9.99], "O96": [3.2, 0.93, 7.66], "O97": [5.15, 9.68, 6.33], "O100": [3.31, 0.64, 2.03], "O111": [9.43, 3.94, 3.48], "Ir112": [1.81, 0.7, 9.16]}}, {"charge": "−1", "unpaired_electrons": 1, "carriers": "on or beside the defect", "formation_energy_in_r2scan_ev": 11.42, "correction_included_in_hse06_ev": -0.1, "bonds_of_the_added_Ir": "O at 1.94, O at 1.97, O at 2.06, O at 2.10, O at 2.28 Å", "atoms_with_most_spin": [{"atom": "Ir112", "spin": 0.73}, {"atom": "O60", "spin": 0.11, "from_the_added_atom_angstrom": 2.3, "bonds": "Al at 1.80, Al at 1.95, Hf at 2.13, Ir at 2.28 Å"}], "other_minima": [{"uncorrected_energy_over_this_in_hse06_ev": 0.43, "unpaired_electrons": 1}], "unpaired_electrons_tried_in_either_method": [1, 3], "starts": {"HSE06": 2, "r²SCAN": 18}, "largest_force_ev_per_angstrom": 0.026, "relaxed_positions_of_atoms_that_moved_over_0.15_angstrom": {"Al15": [0.59, 9.04, 3.53], "Al22": [1.08, 8.44, 6.58], "Al23": [0.72, 0.85, 4.41], "Al26": [2.66, 10.45, 6.46], "O51": [10.15, 2.53, 1.49], "O52": [0.87, 7.05, 5.32], "O60": [1.09, 10.23, 7.33], "O67": [0.81, 0.82, 10.85], "O70": [10.24, 0.38, 3.01], "O80": [2.93, 8.73, 6.37], "O83": [0.91, 2.22, 8.03], "O87": [0.44, 9.72, 5.13], "O92": [2.83, 9.78, 9.87], "O96": [3.25, 0.94, 7.62], "O97": [5.67, 9.57, 6.67], "O106": [2.45, 0.48, 4.98], "Ir112": [1.84, 0.78, 9.17]}}, {"charge": "−2", "unpaired_electrons": 0, "carriers": "on or beside the defect", "lowest_of_the_charges_tried_at_fermi_levels": "above 4.05 eV", "formation_energy_in_r2scan_ev": 14.3, "correction_included_in_hse06_ev": 0.08, "bonds_of_the_added_Ir": "O at 1.93, O at 2.03, O at 2.08, O at 2.15 Å", "unpaired_electrons_tried_in_either_method": [0, 2, 4], "starts": {"HSE06": 2, "r²SCAN": 17}, "largest_force_ev_per_angstrom": 0.016, "relaxed_positions_of_atoms_that_moved_over_0.15_angstrom": {"Al11": [9.79, 4.31, 1.87], "Al15": [0.53, 9.14, 3.32], "Al20": [9.55, 8.46, 0.77], "Al22": [1.01, 8.51, 6.34], "Al23": [0.73, 0.84, 4.38], "Al26": [2.62, 10.46, 6.59], "Hf30": [1.93, 1.89, 1.23], "Hf35": [8.22, 0.77, 2.22], "O45": [2.26, 9.08, 3.18], "O51": [10.52, 2.91, 1.23], "O52": [0.87, 6.99, 5.3], "O57": [5.94, 0.31, 1.49], "O60": [0.99, 10.16, 7.21], "O63": [0.12, 5.44, 1.5], "O65": [8.61, 9.96, 0.59], "O67": [0.63, 0.46, 11.13], "O69": [9.28, 3.59, 10.06], "O70": [10.12, 0.49, 2.96], "O81": [4.12, 2.87, 8.87], "O87": [0.39, 9.66, 4.96], "O88": [3.92, 1.73, 11.29], "O94": [9.78, 8.41, 2.58], "O97": [5.65, 9.55, 6.65], "O106": [2.44, 0.45, 5.08], "Ir112": [1.72, 0.87, 9.46]}}]}